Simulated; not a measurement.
{"formula": "Ag2CrO2", "space_group": "P-3m1", "property": "relaxed structure and formation energy", "method": {"name": "r²SCAN+U (U = 1 eV on Cr)", "program": "dft", "known_error": "On oxides and halides with a U in our tests, it missed measured formation enthalpies by 0.03 eV per atom and volumes by 1% on average. Its competing phases and elements may have used any of our builds. Put on one zero, their energies agreed within 0.13 meV per atom in nine of ten, but about one magnetic run in fifty ended in another state."}, "notes": ["A learned potential took the relaxation's first steps, and DFT finished it. No distortion of lower symmetry was looked for, except any that an order of spins or orbitals brings, so the crystal may be unstable against one.", "The hull is built from a list of measured and predicted phases of these elements, in the same method. Most of those were relaxed by a learned potential and then loosely by DFT, which in a few left the potential's cell as it was.", "The energies of the metals with a U, and of O₂, F₂ and Cl₂, each have a shift that is fitted to measured formation enthalpies.", "The states at the Fermi level are averaged over about 0.1 eV.", "The formation energy is relative to fcc Ag, Cr's fitted energy and O₂'s fitted energy.", "Our list of phases has no other structure of this formula, so none was compared.", "r²SCAN+U can choose the wrong magnetic order, or give one to a crystal that really has none."], "caution": "Some of these results are doubtful; see the notes after them.", "structure": {"cell": {"a": 2.952, "c": 8.665}, "sites": [["Ag", "2d", "1/3", "2/3", 0.3692], ["Cr", "1a", 0, 0, 0], ["O", "2d", "1/3", "2/3", 0.1154]], "relaxed_in": "r²SCAN+U (U = 1 eV on Cr)", "before_relaxation": {"source": "a calculated one from the Materials Cloud three-dimensional crystals database, as copied in the data set Massive Atomic Diversity", "space_group": "P-3m1", "cell": {"a": 2.912, "c": 8.653}, "sites": [["Ag", "2d", "1/3", "2/3", 0.3714], ["Cr", "1a", 0, 0, 0], ["O", "2d", "1/3", "2/3", 0.1136]]}}, "values": {"formation_energy_eV_per_atom": -1.301, "energy_above_hull_meV_per_atom": 21, "band_gap_eV": 0.0, "states_at_fermi_level_per_eV_per_atom": 0.31, "unenhanced_sommerfeld_coefficient_mJ_per_K2_per_mol_of_atoms": 0.72, "density_g_per_cm3": 7.61, "volume_Å3_per_atom": 13.08, "magnetic_order": "ferromagnetic", "kind_of_order_is_decided_in_this_method": true, "net_moment_μB_per_formula_unit": 2.83, "dimensions_of_bonding": 3, "is_polar": false, "nearest_neighbours_Å": {"Cr–O": 1.98, "Ag–O": 2.2}, "neighbours": {"Ag": "1 O at 2.20 Å and 9 Ag (3 at 2.84 and 6 at 2.95 Å)", "Cr": "6 O at 1.98 Å and 6 Cr at 2.95 Å [CrO₆ octahedron, angles 83 to 97°]", "O": "3 Cr at 1.98 Å and 1 Ag at 2.20 Å"}, "shortest_distances_of_other_pairs_Å": {"Ag–Cr": 3.62}, "lowest_mixture_of_other_formulas": [{"formula": "AgCrO2", "space_group": "R-3m", "share_of_atoms": 0.8, "formation_energy_eV_per_atom": -1.653, "structure_is_from": "the Materials Project"}, {"formula": "Ag", "share_of_atoms": 0.2}], "energy_above_that_mixture_meV_per_atom": 21}, "notes_on_the_results": {"notes": ["Through its 6 O, Cr shares edges with 6 Cr. That count leaves out Ag.", "Occupations of the d shells' natural orbitals, out of 1 for each spin, with U = 1 eV on Cr: Cr, majority 0.97 × 2, 0.93, 0.33 × 2 and minority 0.25 × 2, 0.10 × 2, 0.09.", "The electrons with a U may settle in several states, and this is the lowest that a search found in this cell.", "The crystal comes out as a metal with its U, which suits insulators: a U favours moments, and an order of charges or orbitals that would open a gap can be missed."]}, "run_times": {"relaxation_and_ground_state": ["r²SCAN+U single point, 17 runs: from 5 s (5 atoms, 147 k-points, spin-polarised, light settings) to 31 s (5 atoms, 2,304 k-points, spin-polarised) on 4 vCPUs, summing to 3.1 min.", "r²SCAN+U single point, 9 runs (spin-polarised): from 11 s (10 atoms, 576 k-points, light settings) to 31 s (20 atoms, 576 k-points) on 16 vCPUs, summing to 3.1 min.", "r²SCAN+U search for the lowest filling of the orbitals, 2 runs (5 atoms, 50 k-points, spin-polarised, light settings): 3 to 4 s each on 4 vCPUs (AMD EPYC).", "r²SCAN+U relaxation, 5 runs (spin-polarised): from 7 s (5 atoms, 735 k-points, 6 steps) to 72 s (20 atoms, 576 k-points, 4 steps) on 16 vCPUs, summing to 2.7 min.", "r²SCAN+U single point with band energies (5 atoms, 2,304 k-points, bands at 390 k-points, spin-polarised): 13 s on 16 vCPUs (AMD EPYC).", "Together these used 1.8 vCPU-hours."]}}